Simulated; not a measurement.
{"formula": "MgAg4Au4", "space_group": "I4/mmm", "property": "Bader charges", "method": {"name": "r²SCAN, with Bader's analysis of the density", "program": "our DFT code", "known_error": "In our tests on over 100 crystals, our DFT code's and VASP's mean charges of an element differed by 0.01 e in the median, and by about 0.3 e at most, in perchlorates, where our DFT code's match a calculation with all the electrons."}, "notes": ["A Bader charge is not an oxidation state: in a salt it's usually smaller, and in an alloy it also counts how the atoms share the space.", "Our own script averages the atoms' charges, and gives any maximum of the density on a bond between two like atoms of a non-metal or metalloid to those atoms.", "Electrons between the atoms, as in an electride, count as an atom's unless the density has a maximum there.", "The values leave out spin–orbit coupling."], "values": {"mean_charges_e": {"Mg": 1.61, "Ag": -0.02, "Au": -0.38}, "mean_basin_volumes_Å3": {"Mg": 5.8, "Ag": 17.4, "Au": 20.2}}, "structure": {"cell": {"a": 8.699, "c": 4.129}, "sites": [["Mg", "2a", 0, 0, 0], ["Ag", "8h", 0.3342, 0.3342, 0], ["Au", "8i", 0.3283, 0, 0]], "relaxed_in": "r²SCAN", "starting_structure": "a calculated one from the Alexandria database"}, "ground_state": {"method": "r²SCAN", "program": "our DFT code", "energy_above_hull_meV_per_atom": 50, "magnetic_order": "none"}, "run_times": {"this_property": ["Our DFT code, r²SCAN single point with Bader charges (9 atoms, 648 k-points): 26 s on 4 vCPUs (AMD EPYC)."]}}